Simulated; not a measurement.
{"formula": "La2RuAuC", "space_group": "P4/mmm", "property": "Mössbauer parameters", "of": {"nucleus": "99Ru"}, "method": {"name": "r²SCAN", "program": "dft", "known_error": "In our tests its isomer shifts missed 11 measured ones by 0.06 mm/s on average, of a range of 1.9."}, "notes": ["The parameters are for atoms at rest. Velocities are for the γ ray of 89.4 keV. The coupling is eQVzz, for the excited level's tabulated quadrupole moment Q of +231 mb (Stone, IAEA, INDC(NDS)-0833, 2021).", "The isomer shift is against Ru metal, from the density at the nucleus by a straight line that is fitted to the measured shifts of 11 sites. Four of those are complex ions, which we calculated in salts of our own choice. We haven't compared this nucleus's calculated couplings with measured ones.", "Spin–orbit coupling is left out, which can move the gradients at and beside Au. In our tests it moved some heavy elements' by next to nothing, and Bi's in Bi₂Se₃ by over half."], "structure": {"cell": {"a": 5.342, "c": 3.885}, "sites": [["La", "2e", 0, 0.5, 0.5], ["Ru", "1a", 0, 0, 0], ["Au", "1c", 0.5, 0.5, 0], ["C", "1b", 0, 0, 0.5]], "relaxed_in": "r²SCAN", "starting_structure": "a calculated one from the Alexandria database"}, "values": {"sites": {"Ru": {"isomer_shift_mm_per_s": 0.03, "quadrupole_coupling_mm_per_s": -2.36, "Vzz_1e21_V_per_m2": -30.5, "asymmetry": 0, "Vzz_axis": "along c (towards a neighbouring C)"}}}, "ground_state": {"method": "r²SCAN", "program": "dft", "energy_above_hull_meV_per_atom": 27, "magnetic_order": "none"}, "notes_on_the_results": {"notes": ["By Löwdin's projections, Ru's d orbitals hold 7.19 electrons, and dxy + dx²−y² − (dxz + dyz)/2 − dz² is +0.60, with z along the axis of Vzz. These counts move charge from anions to cations, so they compare only between sites with like neighbours, and to about 0.03 electron. A positive imbalance makes Vzz more positive, but uneven p orbitals, which aren't counted, often outweigh it."]}, "run_times": {"this_property": ["r²SCAN single point with electric field gradients, 2 runs (5 atoms): 14 s (1,584 k-points) and 23 s (3,388 k-points) on 4 vCPUs (AMD EPYC).", "r²SCAN single point (5 atoms, 784 k-points): 12 s on 4 vCPUs (AMD EPYC).", "Together these used 3.3 vCPU-minutes."]}}